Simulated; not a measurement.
{"formula": "PtGe", "space_group": "C2/m", "property": "plasma frequency and Fermi velocity", "method": {"name": "r²SCAN", "program": "The DFT code and BoltzTraP2 26.3.1", "known_error": "In our tests on 28 metals, its plasma frequencies missed the measured ones by 13% in the median and were mostly too high, most of all in the magnets Fe and FeSn, at 1.7 and 2.6 times the measured."}, "notes": ["BoltzTraP2 interpolated the bands from 865 irreducible k-points. The sums over the Fermi surface are at 300 K, without spin–orbit coupling. The plasma frequency is Drude's, unscreened. All electrons are taken to have one mean free path λ, which isn't calculated. Correlations that make electrons heavier are left out."], "values": {"plasma_frequency_eV": 5.67, "rms_fermi_velocity_1e5_m_per_s": 8.7, "resistivity_times_mean_free_path_1e-16_ohm_m2": 13.9, "lowest_plasma_frequency_eV": 5.35, "highest_plasma_frequency_eV": 5.86, "resistivity_times_mean_free_path_along_best_axis_1e-16_ohm_m2": 13.0, "resistivity_times_mean_free_path_along_worst_axis_1e-16_ohm_m2": 15.8}, "structure": {"cell": {"a": 5.793, "b": 4.768, "c": 5.025, "beta": 101.73}, "sites": [["Pt", "4i", 0.2333, 0, 0.1741], ["Ge", "4i", 0.325, 0, 0.6863]], "relaxed_in": "r²SCAN", "starting_structure": "a calculated one from the Alexandria database"}, "ground_state": {"method": "r²SCAN", "program": "dft", "energy_above_hull_meV_per_atom": 100, "magnetic_order": "none"}, "notes_on_the_results": {"notes": ["The plasma frequency is 5.86 eV at 3° from the normal to the bc plane, 5.79 along b and 5.35 at 3° from c, with a root mean square of 5.67. On their own k-mesh, these sums have 0.28 states per eV and atom at the Fermi level.", "The resistivity times λ is 13.0 × 10⁻¹⁶ Ω m² at 6° from the normal to the bc plane, 13.3 along b and 15.8 at 6° from c, with a harmonic mean of 13.9.", "The remaining notes are on the crystal's structure and ground state.", "The crystal lies 100 meV per atom above another structure of this formula, a measured one (COD 2107071) in space group Pnma."]}, "run_times": {"this_property": ["r²SCAN single point with band energies, 2 runs (4 atoms, 640 k-points, bands at 320 k-points): 17 to 20 s each on 4 vCPUs (AMD EPYC).", "r²SCAN single point with band energies (4 atoms, 640 k-points, bands at 865 k-points): 9 s on 16 vCPUs (AMD EPYC).", "BoltzTraP2, band interpolation and Boltzmann transport, 2 runs (4 atoms, 3 bands): 6 s (320 irreducible k-points) and 8 s (865 irreducible k-points) on 4 vCPUs (AMD EPYC).", "Together these used 5.8 vCPU-minutes."]}}